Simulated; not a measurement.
{"formula": "EuCl2", "space_group": "Pnma", "property": "band gap and magnetic moments under pressure", "method": {"name": "r²SCAN+rVV10, from cells of slightly less and more volume with the shape and atoms relaxed, at 0 K", "program": "dft", "known_error": "In our tests of r²SCAN on nine mostly stiff crystals without moments, the gap's dE/d ln V was on average 1.0 eV from the measured one and its dE/dP 7 meV per GPa, though a soft crystal's error per GPa can be many times that, and those tests say nothing of a magnet's slopes."}, "notes": ["The remaining notes are on the crystal's structure and ground state.", "r²SCAN can make the volume of a compound of divalent Eu 5% too small.", "Going by its formulas, the lowest mixture of competing phases holds more trivalent Eu than the crystal does. r²SCAN binds that ion too weakly, and so puts the crystal too low against that mixture, by up to about 30 meV per atom.", "r²SCAN puts europium's filled 4f states too high, so the real gap may be much wider than r²SCAN's.", "r²SCAN+rVV10 can choose the wrong magnetic order, or give one to a crystal that really has none."], "values": {"gap_slope_with_pressure_meV_per_GPa": -78.3, "gap_slope_with_log_volume_eV": 3.3, "least_direct_gap_slope_with_log_volume_eV": 3.22, "log_moment_slope_with_log_volume": 0.0, "hydrostatic_bulk_modulus_GPa": 42.1}, "structure": {"cell": {"a": 7.447, "b": 4.435, "c": 8.902}, "sites": [["Eu", "4c", 0.2496, 0.25, 0.118], ["Cl", "4c", 0.0248, 0.25, 0.8334], ["Cl", "4c", 0.1435, 0.25, 0.4291]], "relaxed_in": "r²SCAN+rVV10", "starting_structure": "a calculated one from the Materials Project"}, "ground_state": {"method": "r²SCAN+rVV10", "program": "dft", "energy_above_hull_meV_per_atom": 0, "band_gap_eV": 1.21, "magnetic_order": "ferromagnetic"}, "notes_on_the_results": {"notes": ["With 2% less and more volume (steps of 0.02 in ln V), and the shape and atoms relaxed, in the same magnetic order, the pressure changes by +0.89 and −0.79 GPa, which is a bulk modulus of 42.1 GPa. Each 1% of volume changes a by 0.31%, b by 0.45% and c by 0.24%.", "The r²SCAN+rVV10 gap changes by −66 meV when squeezed and by +66 meV when stretched, so dE/d ln V is 3.30 eV and dE/dP is −78.3 meV per GPa.", "The least direct gap changes by −64 meV when squeezed and by +64 meV when stretched, so its dE/d ln V is 3.22 eV and its dE/dP is −76.5 meV per GPa.", "The integral of the spin density's size, which is 2.37 μB per atom, changes by −0.01% when squeezed and by +0.01% when stretched, so d ln m/d ln V is 0.00. The net moment doesn't change."]}, "run_times": {"this_property": ["r²SCAN+rVV10 relaxation in a fixed cell, 6 runs (12 atoms, 144 k-points, spin-polarised): from 15 s (1 step) to 38 s (3 steps) on 16 vCPUs (AMD EPYC), summing to 2.6 min.", "r²SCAN+rVV10 single point with band energies, 3 runs (12 atoms, 144 k-points, bands at 39 k-points, spin-polarised): 14 to 18 s each on 16 vCPUs (AMD EPYC), summing to 50 s.", "Together these used 55 vCPU-minutes."]}}